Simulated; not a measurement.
{"formula": "Sr2Cu2O5", "space_group": "Pbam", "property": "surface energy and work function", "of": {"face": "(0 1 0)", "termination": "half a plane of O, with O at 1.06 Å and Cu at 1.33 Å beneath it as cut"}, "method": {"name": "r²SCAN on a slab", "program": "dft", "known_error": "In our r²SCAN tests, work functions were 0.2 eV too low on average and up to 0.7 (37 faces of 16 crystals), and five elements' mean surface energies within 21% of measurement; compounds' are untested."}, "notes": ["The surface stress is rough: in our test on one face of a metal, it went from 0.8 to 1.9 N/m with the mesh and the thickness.", "The cut leaves half of one plane on each side, and a face that ends in a whole plane can have very different values.", "The cut breaks 19.8 Sr–O (2.57 to 2.64 Å) and 4.9 Cu–O (1.93 Å) bonds per nm², for the two new faces together.", "The slab is bare and stoichiometric. A learned potential (PET-OMat) chose its cut and starting positions, from which r²SCAN relaxed it. A reconstruction may have been missed, and no other thickness was tried."], "caution": "The crystal's structure or ground state is in some doubt; see the notes after the results.", "values": {"surface_energy_J_per_m2": 1.05, "work_function_eV": 5.94, "tensile_surface_stress_averaged_over_directions_N_per_m": 0.4, "outer_atoms_move_out_from_slab_middle_A": {"O": -0.23}}, "structure": {"cell": {"a": 5.481, "b": 10.898, "c": 3.695}, "sites": [["Sr", "4g", 0.2168, 0.1348, 0], ["Cu", "4h", 0.2436, 0.3783, 0.5], ["O", "2b", 0, 0, 0.5], ["O", "4g", 0.2022, 0.4027, 0], ["O", "4h", 0.0105, 0.732, 0.5]], "relaxed_in": "r²SCAN", "starting_structure": "a calculated one from the Materials Project", "slab": {"atoms": 36, "thickness_A": 10.9, "surface_cell": {"a": 6.61, "b": 6.61, "gamma": 68.0}}}, "ground_state": {"method": "r²SCAN", "program": "dft", "energy_above_hull_meV_per_atom": 55, "magnetic_order": "none"}, "notes_on_the_results": {"notes": ["Another cut of this face gives 1.0 J/m².", "The remaining notes are on the crystal's structure and ground state.", "Learned potentials relaxed some other structures of this formula and put them higher, and DFT didn't calculate them, so one may still be lower.", "By the formula's charges, there are holes on its Cu or its anions, which r²SCAN may spread too far. So the real crystal may have moments or a gap, as most other salts with such holes do in our calculations."]}, "run_times": {"this_property": ["The learned potential PET-OMat, first guess at the structure, which DFT may not use (18 atoms): 7 s on 4 vCPUs (AMD EPYC).", "The learned potential PET-OMat, screening and relaxations of candidate slabs, 3 runs (at most 112 atoms): from 84 s (1 face) to 5.1 min (12 faces) on 16 vCPUs, summing to 8.9 min.", "r²SCAN relaxation in a fixed cell, 4 runs (cell with vacuum): from 24 s (18 atoms, 70 k-points, 5 steps) to 88 s (72 atoms, 25 k-points, 6 steps) on 16 vCPUs (AMD EPYC), summing to 3.2 min.", "r²SCAN single point, 8 runs: from 25 s (18 atoms, 900 k-points) to 2.0 min (72 atoms, 64 k-points, cell with vacuum) on 16 vCPUs (AMD EPYC), summing to 6.5 min.", "Together these used 5.0 vCPU-hours.", "These runs were for 4 cuts of its faces together."]}}